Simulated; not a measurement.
{"formula": "Ca4Al6O13", "space_group": "I-43m", "property": "orbital make-up of the electronic states", "method": {"name": "r²SCAN, with Löwdin's projections of the states", "program": "our DFT code", "known_error": "In our tests on 61 crystals, our DFT code and VASP agreed within 0.05 eV on a centre and 1 point on a share nine times in ten, but another choice of orbitals often changes a share by 10 to 60% of itself, and typically moves a centre by 0.1 eV, or by 0.3 for an early metal's d and 0.7 for a metal's p."}, "notes": ["Our DFT code projects the states on free atoms' orbitals, made orthogonal by Löwdin's method, and our own script averages over energy, so counts and shares are approximate.", "A shell's centre is the mean energy of the middle 80% of its filled states, over all its element's atoms, and its marks are the means around their 10% and 90% points. Its count includes its share of the bonds, so a formally empty shell has one too.", "What a shell has below the lowest energy that is counted, as in the 2s bands of N, O and F, is left out, so its count can be short.", "Energies are from the valence-band top, and states are counted down to −12 eV. A shell may have gaps between its marks, so its centre is a mean and needn't be a level. Weight in a distant band can pull a mark far out, and the centre too.", "The shares of the highest filled and the lowest empty state are means over any states that are degenerate with them. Those within 0.3 eV can differ, since a flatter band nearby can outweigh that state.", "The empty d shell of Ca is projected on for the shares, and not for the counts.", "The d shell of Ca is wide enough to take in part of the neighbours' states, so its weight in the filled states can be too high.", "The remaining notes are on the crystal's structure and ground state.", "The gap in r²SCAN is typically 20 to 30% too narrow, by our tests."], "caution": "Some of these results are doubtful; see the notes after them.", "values": {"filled_shells": {"Al 3p": {"electrons_per_atom": 0.7, "centre_eV": -2.6, "lower_mark_eV": -3.8, "upper_mark_eV": -1.1}, "O 2p": {"electrons_per_atom": 5.3, "centre_eV": -1.5, "lower_mark_eV": -3.8, "upper_mark_eV": -0.2}}, "shares_within_0.3_eV_of_the_valence_band_top_percent": {"O 2p": 91, "Ca 3d": 5, "Al 3p": 1, "the rest": 3}, "shares_within_0.3_eV_of_the_conduction_band_bottom_percent": {"O 2p": 2, "Al 3p": 1, "Ca 3d": 1, "the rest": 96}, "shares_of_the_highest_filled_state_percent": {"O 2p": 92, "Ca 3d": 5, "the rest": 3}, "shares_of_the_lowest_empty_state_percent": {"Ca 3d": 1, "the rest": 99}}, "structure": {"cell": {"a": 8.794}, "sites": [["Ca", "8c", 0.1538, 0.1538, 0.1538], ["Al", "12d", 0.25, 0.5, 0], ["O", "2a", 0, 0, 0], ["O", "24g", 0.1396, 0.1396, 0.41]], "relaxed_in": "r²SCAN", "starting_structure": "a calculated one from the Materials Project"}, "ground_state": {"method": "r²SCAN", "program": "our DFT code", "energy_above_hull_meV_per_atom": 38, "magnetic_order": "none"}, "notes_on_the_results": {"notes": ["The rest of the states lies in shells that aren't named, such as most elements' outer s, or in no orbital, as between the atoms. At the conduction-band bottom it is so large that the named shells are a poor description. Most metals' empty p shells aren't projected on, so their neighbours' counts and shares take in part of that weight.", "The remaining notes are on the crystal's structure and ground state.", "Learned potentials relaxed some other structures of this formula and put them higher, and DFT didn't calculate them, so one may still be lower."]}, "run_times": {"this_property": ["Our DFT code, r²SCAN single point with density of states, 2 runs (23 atoms, 4×4×4 k-mesh, 9×9×9 k-mesh for the density of states): 11 to 28 s each on 16 vCPUs (AMD EPYC).", "Of these, the runs added for the analysis of the shells used 7.5 vCPU-minutes.", "Of these, the runs added for the analysis of the band edges used 2.9 vCPU-minutes."]}}